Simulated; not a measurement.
{"material": "amorphous Hf₀.₉Nd₀.₁O₁.₉₅ on GaN", "family": "amorphous insulators on GaN and silicon carbide", "design": {"channel": "GaN", "host": "Hf", "guest": "Nd", "share": 0.1, "nitrogen": 0}, "what": "one periodic stack of amorphous Hf₀.₉Nd₀.₁O₁.₉₅ and GaN(0001), with two interfaces", "formula": "Ga120Hf32Nd4H18N120O79", "method": "Quenched from the melt with the learned potential PET-MAD, and partly relaxed in r²SCAN (our DFT code) with the channel's inner planes held. The barriers use this stack's line-up, HSE06 edges for the channel, and dielectric-dependent PBE0 edges for the vibrating glass. The channel is two mirrored halves, whose backs are capped with hydrogen and face each other across a gap.", "check_against_measurements": {"summary": "Barriers for holes were compared with 18 photoemission values from three groups, mostly of simple oxides on GaN. A change of insulator within one group's values was 0.63 eV off, against 1.03 eV for predicting no change, but among the metal oxides alone it was hardly better than predicting no change. Barriers for electrons failed the same check (1.6 eV off, no better than no change), and oxynitrides, the interface's own dipole and the other properties are unchecked.", "properties": {"barrier for holes": {"bar": "missed, with an error in a change of 0.63 eV, where 0.5 was allowed and predicting no change gives 1.03", "least_change_taken_as_resolved": "0.65 eV"}}, "failed": {"barrier for electrons": "an error in a change of 1.63 eV, against a bar of 0.50 and 1.60 for predicting no change"}}, "known_limit": "Against 12 measured cases on GaN and SiC, ten of this method's conduction edges were within about 0.8 eV, as often high as low. MgO's was about 3 eV too low, and that of an oxide of Al and Ti 1.5 eV too high. So a change in the barrier for electrons between insulators was no better than predicting none. Where our DFT code holds a lanthanide's 4f shell in the core, it uses pslibrary's PAW files with an added f projector. That projector was set by agreement with VASP, so a repeat in VASP isn't wholly independent.", "caveats": ["The learned potential treated Nd as La. DFT has Nd with its 4f shell in the core, so the edges leave out any 4f levels.", "By our own rule, a cell is partly crystallised if its cations' strongest Bragg peak is over half a perfect crystal's. Glassy ones have 0.15 to 0.4 of it, and some lie between.", "The hybrid's gaps of these glasses can miss those of real films by about 2 eV either way. Silica's is 9.9 eV against a measured 8.9 (Afanas'ev and Stesmans, 2000), and MgO's barriers on GaN are 2.3 eV for holes and 0.1 for electrons, against a measured 1.2 and 2.8 (Supardan and colleagues, 2019)."], "against_photoemission": "This very pair wasn't compared. In the check's HfO₂ on GaN, the barrier for holes is 0.31 eV above the median of 2 series of measurements (whose values span 1.3 eV). This design may miss by another amount.", "quench_ps": 13.8, "partly_crystallised": false, "strongest_bragg_peak_of_the_cations": 0.237, "barriers_ev": {"electrons": 1.938, "holes": 1.032}, "r2scan_gap_at_one_k_point_ev": 2.407, "largest_force_left_ev_angstrom": 0.042, "structure_from_learned_potential": {"lattice_angstrom": [[9.567, 5.524, 0.0], [-9.567, 5.524, 0.0], [0.0, 0.0, 46.411]], "sites_fractional": [["Ga", 0.9993, 0.4993, 0.6044], ["Ga", 0.1657, 0.8296, 0.6035], ["Ga", 0.9999, 0.9993, 0.6045], ["Ga", 0.1426, 0.3188, 0.6045], ["Ga", 0.336, 0.6648, 0.6034], ["Ga", 0.3322, 0.1625, 0.6049], ["Ga", 0.4919, 0.4904, 0.6059], ["Ga", 0.6679, 0.8369, 0.602], ["Ga", 0.5009, 0.9961, 0.6022], ["Ga", 0.6659, 0.3267, 0.6048], ["Ga", 0.8224, 0.6618, 0.6086], ["Ga", 0.8501, 0.1704, 0.6035], ["N", 0.1682, 0.6659, 0.5908], ["N", 0.332, 0.9968, 0.5902], ["N", 0.1669, 0.1646, 0.5915], ["N", 0.3222, 0.489, 0.5929], ["N", 0.4993, 0.8295, 0.5891], ["N", 0.4985, 0.3278, 0.5909], ["N", 0.6594, 0.6623, 0.5919], ["N", 0.8373, 0.9991, 0.5893], ["N", 0.674, 0.1625, 0.5911], ["N", 0.8304, 0.5009, 0.5931], ["N", 0.9943, 0.8264, 0.5923], ["N", 0.9973, 0.341, 0.5871], ["Ga", 0.1666, 0.6662, 0.5485], ["Ga", 0.3328, 0.9998, 0.5483], ["Ga", 0.1669, 0.1665, 0.5488], ["Ga", 0.3318, 0.4981, 0.5494], ["Ga", 0.4998, 0.8328, 0.5476], ["Ga", 0.4997, 0.3325, 0.5489], ["Ga", 0.6662, 0.6656, 0.5492], ["Ga", 0.8342, 0.0004, 0.5478], ["Ga", 0.6686, 0.1667, 0.5488], ["Ga", 0.8331, 0.5007, 0.5497], ["Ga", 0.9984, 0.8317, 0.5494], ["Ga", 0.9999, 0.3345, 0.5468], ["N", 0.0, 0.5, 0.5348], ["N", 0.1667, 0.8333, 0.5348], ["N", 0.0, 0.0, 0.5348], ["N", 0.1667, 0.3333, 0.5348], ["N", 0.3333, 0.6667, 0.5348], ["N", 0.3333, 0.1667, 0.5348], ["N", 0.5, 0.5, 0.5348], ["N", 0.6667, 0.8333, 0.5348], ["N", 0.5, 0.0, 0.5348], ["N", 0.6667, 0.3333, 0.5348], ["N", 0.8333, 0.6667, 0.5348], ["N", 0.8333, 0.1667, 0.5348], ["Ga", 0.0, 0.5, 0.4926], ["Ga", 0.1667, 0.8333, 0.4926], ["Ga", 0.0, 0.0, 0.4926], ["Ga", 0.1667, 0.3333, 0.4926], ["Ga", 0.3333, 0.6667, 0.4926], ["Ga", 0.3333, 0.1667, 0.4926], ["Ga", 0.5, 0.5, 0.4926], ["Ga", 0.6667, 0.8333, 0.4926], ["Ga", 0.5, 0.0, 0.4926], ["Ga", 0.6667, 0.3333, 0.4926], ["Ga", 0.8333, 0.6667, 0.4926], ["Ga", 0.8333, 0.1667, 0.4926], ["N", 0.1667, 0.6667, 0.4788], ["N", 0.3333, 1.0, 0.4788], ["N", 0.1667, 0.1667, 0.4788], ["N", 0.3333, 0.5, 0.4788], ["N", 0.5, 0.8333, 0.4788], ["N", 0.5, 0.3333, 0.4788], ["N", 0.6667, 0.6667, 0.4788], ["N", 0.8333, 1.0, 0.4788], ["N", 0.6667, 0.1667, 0.4788], ["N", 0.8333, 0.5, 0.4788], ["N", 0.0, 0.8333, 0.4788], ["N", 1.0, 0.3333, 0.4788], ["Ga", 0.1667, 0.6667, 0.4367], ["Ga", 0.3333, 1.0, 0.4367], ["Ga", 0.1667, 0.1667, 0.4367], ["Ga", 0.3333, 0.5, 0.4367], ["Ga", 0.5, 0.8333, 0.4367], ["Ga", 0.5, 0.3333, 0.4367], ["Ga", 0.6667, 0.6667, 0.4367], ["Ga", 0.8333, 1.0, 0.4367], ["Ga", 0.6667, 0.1667, 0.4367], ["Ga", 0.8333, 0.5, 0.4367], ["Ga", 0.0, 0.8333, 0.4367], ["Ga", 1.0, 0.3333, 0.4367], ["N", 0.0, 0.5, 0.4229], ["N", 0.1667, 0.8333, 0.4229], ["N", 0.0, 0.0, 0.4229], ["N", 0.1667, 0.3333, 0.4229], ["N", 0.3333, 0.6667, 0.4229], ["N", 0.3333, 0.1667, 0.4229], ["N", 0.5, 0.5, 0.4229], ["N", 0.6667, 0.8333, 0.4229], ["N", 0.5, 0.0, 0.4229], ["N", 0.6667, 0.3333, 0.4229], ["N", 0.8333, 0.6667, 0.4229], ["N", 0.8333, 0.1667, 0.4229], ["Ga", 0.0, 0.5, 0.3807], ["Ga", 0.1667, 0.8333, 0.3807], ["Ga", 0.0, 0.0, 0.3807], ["Ga", 0.1667, 0.3333, 0.3807], ["Ga", 0.3333, 0.6667, 0.3807], ["Ga", 0.3333, 0.1667, 0.3807], ["Ga", 0.5, 0.5, 0.3807], ["Ga", 0.6667, 0.8333, 0.3807], ["Ga", 0.5, 0.0, 0.3807], ["Ga", 0.6667, 0.3333, 0.3807], ["Ga", 0.8333, 0.6667, 0.3807], ["Ga", 0.8333, 0.1667, 0.3807], ["N", 0.1667, 0.6667, 0.3669], ["N", 0.3333, 1.0, 0.3669], ["N", 0.1667, 0.1667, 0.3669], ["N", 0.3333, 0.5, 0.3669], ["N", 0.5, 0.8333, 0.3669], ["N", 0.5, 0.3333, 0.3669], ["N", 0.6667, 0.6667, 0.3669], ["N", 0.8333, 1.0, 0.3669], ["N", 0.6667, 0.1667, 0.3669], ["N", 0.8333, 0.5, 0.3669], ["N", 0.0, 0.8333, 0.3669], ["N", 1.0, 0.3333, 0.3669], ["H", 0.3333, 1.0, 0.3449], ["H", 0.1667, 0.1667, 0.3449], ["H", 0.3333, 0.5, 0.3449], ["H", 0.5, 0.8333, 0.3449], ["H", 0.6667, 0.6667, 0.3449], ["H", 0.6667, 0.1667, 0.3449], ["H", 0.8333, 0.5, 0.3449], ["H", 0.0, 0.8333, 0.3449], ["H", 1.0, 0.3333, 0.3449], ["Ga", 0.0028, 0.5056, 0.0002], ["Ga", 0.1691, 0.8371, 0.9965], ["Ga", 0.9973, 0.9995, 0.9987], ["Ga", 0.1669, 0.3335, 0.0002], ["Ga", 0.3294, 0.664, 0.0028], ["Ga", 0.3319, 0.1659, 0.0006], ["Ga", 0.5008, 0.502, 0.0016], ["Ga", 0.6659, 0.8296, 0.0011], ["Ga", 0.5011, 0.9935, 0.001], ["Ga", 0.6666, 0.3351, 0.0019], ["Ga", 0.8349, 0.67, 0.999], ["Ga", 0.8363, 0.1697, 0.9997], ["N", 0.1671, 0.6737, 0.0143], ["N", 0.3348, 0.9985, 0.0125], ["N", 0.1633, 0.165, 0.0133], ["N", 0.3314, 0.4977, 0.0148], ["N", 0.4997, 0.8291, 0.0149], ["N", 0.4987, 0.332, 0.0148], ["N", 0.6698, 0.6665, 0.0147], ["N", 0.8323, 0.0004, 0.0134], ["N", 0.6658, 0.1655, 0.0137], ["N", 0.8341, 0.5026, 0.0133], ["N", 0.0042, 0.8371, 0.0126], ["N", 0.0015, 0.337, 0.0137], ["Ga", 0.1666, 0.6685, 0.056], ["Ga", 0.3328, 0.999, 0.0553], ["Ga", 0.1659, 0.1663, 0.0557], ["Ga", 0.333, 0.4992, 0.0565], ["Ga", 0.5004, 0.833, 0.0566], ["Ga", 0.4998, 0.3331, 0.0564], ["Ga", 0.6677, 0.6668, 0.0563], ["Ga", 0.8337, 0.0003, 0.0556], ["Ga", 0.6668, 0.1664, 0.0559], ["Ga", 0.8339, 0.5011, 0.0558], ["Ga", 0.0014, 0.8341, 0.0551], ["Ga", 0.0003, 0.3341, 0.0558], ["N", 0.0, 0.5, 0.0698], ["N", 0.1667, 0.8333, 0.0698], ["N", 0.0, 0.0, 0.0698], ["N", 0.1667, 0.3333, 0.0698], ["N", 0.3333, 0.6667, 0.0698], ["N", 0.3333, 0.1667, 0.0698], ["N", 0.5, 0.5, 0.0698], ["N", 0.6667, 0.8333, 0.0698], ["N", 0.5, 0.0, 0.0698], ["N", 0.6667, 0.3333, 0.0698], ["N", 0.8333, 0.6667, 0.0698], ["N", 0.8333, 0.1667, 0.0698], ["Ga", 0.0, 0.5, 0.1119], ["Ga", 0.1667, 0.8333, 0.1119], ["Ga", 0.0, 0.0, 0.1119], ["Ga", 0.1667, 0.3333, 0.1119], ["Ga", 0.3333, 0.6667, 0.1119], ["Ga", 0.3333, 0.1667, 0.1119], ["Ga", 0.5, 0.5, 0.1119], ["Ga", 0.6667, 0.8333, 0.1119], ["Ga", 0.5, 0.0, 0.1119], ["Ga", 0.6667, 0.3333, 0.1119], ["Ga", 0.8333, 0.6667, 0.1119], ["Ga", 0.8333, 0.1667, 0.1119], ["N", 0.1667, 0.6667, 0.1257], ["N", 0.3333, 1.0, 0.1257], ["N", 0.1667, 0.1667, 0.1257], ["N", 0.3333, 0.5, 0.1257], ["N", 0.5, 0.8333, 0.1257], ["N", 0.5, 0.3333, 0.1257], ["N", 0.6667, 0.6667, 0.1257], ["N", 0.8333, 1.0, 0.1257], ["N", 0.6667, 0.1667, 0.1257], ["N", 0.8333, 0.5, 0.1257], ["N", 0.0, 0.8333, 0.1257], ["N", 1.0, 0.3333, 0.1257], ["Ga", 0.1667, 0.6667, 0.1679], ["Ga", 0.3333, 1.0, 0.1679], ["Ga", 0.1667, 0.1667, 0.1679], ["Ga", 0.3333, 0.5, 0.1679], ["Ga", 0.5, 0.8333, 0.1679], ["Ga", 0.5, 0.3333, 0.1679], ["Ga", 0.6667, 0.6667, 0.1679], ["Ga", 0.8333, 1.0, 0.1679], ["Ga", 0.6667, 0.1667, 0.1679], ["Ga", 0.8333, 0.5, 0.1679], ["Ga", 0.0, 0.8333, 0.1679], ["Ga", 1.0, 0.3333, 0.1679], ["N", 0.0, 0.5, 0.1817], ["N", 0.1667, 0.8333, 0.1817], ["N", 0.0, 0.0, 0.1817], ["N", 0.1667, 0.3333, 0.1817], ["N", 0.3333, 0.6667, 0.1817], ["N", 0.3333, 0.1667, 0.1817], ["N", 0.5, 0.5, 0.1817], ["N", 0.6667, 0.8333, 0.1817], ["N", 0.5, 0.0, 0.1817], ["N", 0.6667, 0.3333, 0.1817], ["N", 0.8333, 0.6667, 0.1817], ["N", 0.8333, 0.1667, 0.1817], ["Ga", 0.0, 0.5, 0.2238], ["Ga", 0.1667, 0.8333, 0.2238], ["Ga", 0.0, 0.0, 0.2238], ["Ga", 0.1667, 0.3333, 0.2238], ["Ga", 0.3333, 0.6667, 0.2238], ["Ga", 0.3333, 0.1667, 0.2238], ["Ga", 0.5, 0.5, 0.2238], ["Ga", 0.6667, 0.8333, 0.2238], ["Ga", 0.5, 0.0, 0.2238], ["Ga", 0.6667, 0.3333, 0.2238], ["Ga", 0.8333, 0.6667, 0.2238], ["Ga", 0.8333, 0.1667, 0.2238], ["N", 0.1667, 0.6667, 0.2376], ["N", 0.3333, 1.0, 0.2376], ["N", 0.1667, 0.1667, 0.2376], ["N", 0.3333, 0.5, 0.2376], ["N", 0.5, 0.8333, 0.2376], ["N", 0.5, 0.3333, 0.2376], ["N", 0.6667, 0.6667, 0.2376], ["N", 0.8333, 1.0, 0.2376], ["N", 0.6667, 0.1667, 0.2376], ["N", 0.8333, 0.5, 0.2376], ["N", 0.0, 0.8333, 0.2376], ["N", 1.0, 0.3333, 0.2376], ["H", 0.3333, 1.0, 0.2596], ["H", 0.1667, 0.1667, 0.2596], ["H", 0.3333, 0.5, 0.2596], ["H", 0.5, 0.8333, 0.2596], ["H", 0.6667, 0.6667, 0.2596], ["H", 0.6667, 0.1667, 0.2596], ["H", 0.8333, 0.5, 0.2596], ["H", 0.0, 0.8333, 0.2596], ["H", 1.0, 0.3333, 0.2596], ["O", 0.2037, 0.1177, 0.9108], ["Hf", 0.7531, 0.0257, 0.88], ["Hf", 0.1789, 0.6432, 0.6661], ["O", 0.1374, 0.8169, 0.898], ["Hf", 0.1729, 0.6006, 0.7315], ["O", 0.0132, 0.5119, 0.8531], ["O", 0.8299, 0.1843, 0.9605], ["O", 0.2681, 0.8029, 0.7507], ["O", 0.3102, 0.0181, 0.6956], ["O", 0.3212, 0.6127, 0.8555], ["O", 0.5235, 0.9734, 0.9608], ["O", 0.9733, 0.5464, 0.7457], ["O", 0.4338, 0.9269, 0.7957], ["O", 0.8674, 0.2198, 0.8572], ["O", 0.0005, 0.9738, 0.6448], ["Hf", 0.4311, 0.7547, 0.7734], ["O", 0.1584, 0.8103, 0.6451], ["O", 0.9716, 0.8463, 0.6935], ["Hf", 0.2883, 0.9953, 0.9168], ["O", 0.5621, 0.9011, 0.858], ["O", 0.7606, 0.1431, 0.7871], ["O", 0.0017, 0.72, 0.8064], ["O", 0.8264, 0.9101, 0.762], ["Hf", 0.6563, 0.1581, 0.9425], ["Hf", 0.5952, 0.5274, 0.6784], ["O", 0.481, 0.4623, 0.6447], ["O", 0.6121, 0.7194, 0.6838], ["Nd", 0.279, 0.2317, 0.8067], ["Hf", 0.0746, 0.1664, 0.9287], ["Hf", 0.362, 0.8393, 0.8679], ["O", 0.3911, 0.8588, 0.9117], ["O", 0.5395, 0.7113, 0.7994], ["Hf", 0.1568, 0.5208, 0.827], ["O", 0.2344, 0.6394, 0.7914], ["O", 0.1711, 0.4956, 0.6946], ["Nd", 0.5308, 0.268, 0.8671], ["O", 0.0314, 0.5441, 0.9614], ["Hf", 0.8165, 0.8504, 0.6683], ["O", 0.505, 0.4939, 0.9629], ["Hf", 0.9604, 0.8885, 0.7895], ["O", 0.3205, 0.6555, 0.9631], ["Hf", 0.4159, 0.5112, 0.8757], ["O", 0.8597, 0.703, 0.9597], ["O", 0.8118, 0.9897, 0.8409], ["O", 0.649, 0.2909, 0.6432], ["Hf", 0.7629, 0.0054, 0.737], ["O", 0.3262, 0.1722, 0.9611], ["Hf", 0.5, 0.1483, 0.6661], ["O", 0.3547, 0.7754, 0.6966], ["Hf", 0.4067, 0.9539, 0.7228], ["O", 0.8795, 0.7407, 0.9069], ["O", 0.7803, 0.6629, 0.6494], ["Hf", 0.1998, 0.8197, 0.7956], ["O", 0.6532, 0.8488, 0.9087], ["O", 0.3602, 0.6943, 0.6437], ["O", 0.1558, 0.3343, 0.9596], ["O", 0.1856, 0.9913, 0.7985], ["Hf", 0.1634, 0.4978, 0.9359], ["O", 0.1493, 0.2328, 0.7048], ["O", 0.7687, 0.433, 0.878], ["O", 0.3729, 0.3264, 0.7589], ["Hf", 0.1498, 0.9552, 0.6684], ["Hf", 0.0101, 0.6964, 0.9322], ["O", 0.355, 0.5853, 0.9136], ["Hf", 0.273, 0.3877, 0.7302], ["O", 0.1029, 0.4026, 0.7484], ["O", 0.1387, 0.3318, 0.8278], ["O", 0.9918, 0.2135, 0.6334], ["O", 0.4897, 0.9812, 0.6419], ["Hf", 0.5221, 0.8496, 0.6684], ["O", 0.8129, 0.9912, 0.6964], ["Nd", 0.9858, 0.2552, 0.6829], ["O", 0.4646, 0.1278, 0.7482], ["Hf", 0.4844, 0.334, 0.9416], ["O", 0.0661, 0.3273, 0.9078], ["O", 0.012, 0.8171, 0.7546], ["O", 0.0312, 0.4935, 0.6434], ["O", 0.3688, 0.0217, 0.8733], ["Nd", 0.9514, 0.6889, 0.8557], ["Hf", 0.4811, 0.7759, 0.9358], ["O", 0.318, 0.1201, 0.6449], ["O", 0.7388, 0.1761, 0.9034], ["O", 0.9679, 0.3812, 0.8016], ["Hf", 0.8147, 0.8426, 0.9325], ["O", 0.6525, 0.3243, 0.9611], ["Hf", 0.5522, 0.3514, 0.7362], ["O", 0.1719, 0.8546, 0.9548], ["O", 0.2123, 0.7737, 0.8379], ["O", 0.6535, 0.8044, 0.9615], ["O", 0.6024, 0.6473, 0.8636], ["O", 0.3585, 0.6055, 0.7429], ["Hf", 0.5668, 0.1328, 0.7857], ["O", 0.4945, 0.1672, 0.9192], ["O", 0.0856, 0.6823, 0.7], ["O", 0.4558, 0.4535, 0.7104], ["Hf", 0.9273, 0.187, 0.8176], ["O", 0.5579, 0.9171, 0.7452], ["O", 0.0225, 0.0949, 0.7987], ["Hf", 0.893, 0.3513, 0.7619], ["O", 0.5064, 0.2135, 0.8151], ["O", 0.5569, 0.2999, 0.6961], ["Hf", 0.6567, 0.7876, 0.8333], ["O", 0.7266, 0.5516, 0.7189], ["O", 0.4757, 0.4039, 0.9031], ["Hf", 0.9323, 0.6877, 0.7233], ["O", 0.691, 0.8907, 0.6409], ["O", 0.8498, 0.2085, 0.7303], ["O", 0.9737, 0.0017, 0.958], ["O", 0.3899, 0.3582, 0.8488], ["O", 0.5663, 0.0319, 0.6926], ["O", 0.8229, 0.7767, 0.8218], ["Hf", 0.909, 0.3772, 0.885], ["O", 0.6966, 0.3373, 0.7627], ["O", 0.9064, 0.0263, 0.9056], ["O", 0.0379, 0.5484, 0.9103]]}, "structure_after_r2scan": {"lattice_angstrom": [[9.567, 5.524, 0.0], [-9.567, 5.524, 0.0], [0.0, 0.0, 46.411]], "sites_fractional": [["Ga", 0.9999, 0.5001, 0.6041], ["Ga", 0.1664, 0.8304, 0.6037], ["Ga", 0.0009, 0.9994, 0.605], ["Ga", 0.143, 0.3197, 0.6052], ["Ga", 0.3367, 0.666, 0.6035], ["Ga", 0.3326, 0.1632, 0.6052], ["Ga", 0.4927, 0.4913, 0.6064], ["Ga", 0.6696, 0.8386, 0.6027], ["Ga", 0.5014, 0.997, 0.6025], ["Ga", 0.6662, 0.328, 0.6048], ["Ga", 0.8232, 0.6628, 0.6088], ["Ga", 0.8513, 0.1713, 0.6045], ["N", 0.1693, 0.667, 0.5905], ["N", 0.3327, 0.9977, 0.5902], ["N", 0.167, 0.1654, 0.5917], ["N", 0.3231, 0.4899, 0.5931], ["N", 0.5009, 0.8308, 0.5893], ["N", 0.4984, 0.3287, 0.591], ["N", 0.6602, 0.6636, 0.5921], ["N", 0.839, 0.0008, 0.5897], ["N", 0.6748, 0.1635, 0.5914], ["N", 0.8309, 0.5019, 0.5928], ["N", 0.995, 0.8269, 0.5923], ["N", 0.9978, 0.3405, 0.5873], ["Ga", 0.1669, 0.6665, 0.5486], ["Ga", 0.333, 0.9999, 0.5484], ["Ga", 0.167, 0.1667, 0.5491], ["Ga", 0.3316, 0.4978, 0.5497], ["Ga", 0.5001, 0.833, 0.5478], ["Ga", 0.4996, 0.3326, 0.5491], ["Ga", 0.6661, 0.6657, 0.5495], ["Ga", 0.8345, 0.0008, 0.5481], ["Ga", 0.6689, 0.1668, 0.5491], ["Ga", 0.8331, 0.501, 0.5497], ["Ga", 0.9983, 0.8317, 0.5495], ["Ga", 0.9999, 0.3344, 0.5471], ["N", 0.0, 0.5, 0.5348], ["N", 0.1667, 0.8333, 0.5348], ["N", 0.0, 0.0, 0.5348], ["N", 0.1667, 0.3333, 0.5348], ["N", 0.3333, 0.6667, 0.5348], ["N", 0.3333, 0.1667, 0.5348], ["N", 0.5, 0.5, 0.5348], ["N", 0.6667, 0.8333, 0.5348], ["N", 0.5, 0.0, 0.5348], ["N", 0.6667, 0.3333, 0.5348], ["N", 0.8333, 0.6667, 0.5348], ["N", 0.8333, 0.1667, 0.5348], ["Ga", 0.0, 0.5, 0.4926], ["Ga", 0.1667, 0.8333, 0.4926], ["Ga", 0.0, 0.0, 0.4926], ["Ga", 0.1667, 0.3333, 0.4926], ["Ga", 0.3333, 0.6667, 0.4926], ["Ga", 0.3333, 0.1667, 0.4926], ["Ga", 0.5, 0.5, 0.4926], ["Ga", 0.6667, 0.8333, 0.4926], ["Ga", 0.5, 0.0, 0.4926], ["Ga", 0.6667, 0.3333, 0.4926], ["Ga", 0.8333, 0.6667, 0.4926], ["Ga", 0.8333, 0.1667, 0.4926], ["N", 0.1667, 0.6667, 0.4788], ["N", 0.3333, 1.0, 0.4788], ["N", 0.1667, 0.1667, 0.4788], ["N", 0.3333, 0.5, 0.4788], ["N", 0.5, 0.8333, 0.4788], ["N", 0.5, 0.3333, 0.4788], ["N", 0.6667, 0.6667, 0.4788], ["N", 0.8333, 1.0, 0.4788], ["N", 0.6667, 0.1667, 0.4788], ["N", 0.8333, 0.5, 0.4788], ["N", 0.0, 0.8333, 0.4788], ["N", 1.0, 0.3333, 0.4788], ["Ga", 0.1667, 0.6667, 0.4367], ["Ga", 0.3333, 1.0, 0.4367], ["Ga", 0.1667, 0.1667, 0.4367], ["Ga", 0.3333, 0.5, 0.4367], ["Ga", 0.5, 0.8333, 0.4367], ["Ga", 0.5, 0.3333, 0.4367], ["Ga", 0.6667, 0.6667, 0.4367], ["Ga", 0.8333, 1.0, 0.4367], ["Ga", 0.6667, 0.1667, 0.4367], ["Ga", 0.8333, 0.5, 0.4367], ["Ga", 0.0, 0.8333, 0.4367], ["Ga", 1.0, 0.3333, 0.4367], ["N", 0.0, 0.5, 0.4229], ["N", 0.1667, 0.8333, 0.4229], ["N", 0.0, 0.0, 0.4229], ["N", 0.1667, 0.3333, 0.4229], ["N", 0.3333, 0.6667, 0.4229], ["N", 0.3333, 0.1667, 0.4229], ["N", 0.5, 0.5, 0.4229], ["N", 0.6667, 0.8333, 0.4229], ["N", 0.5, 0.0, 0.4229], ["N", 0.6667, 0.3333, 0.4229], ["N", 0.8333, 0.6667, 0.4229], ["N", 0.8333, 0.1667, 0.4229], ["Ga", 0.0, 0.5, 0.3807], ["Ga", 0.1667, 0.8333, 0.3807], ["Ga", 0.0, 0.0, 0.3807], ["Ga", 0.1667, 0.3333, 0.3807], ["Ga", 0.3333, 0.6667, 0.3807], ["Ga", 0.3333, 0.1667, 0.3807], ["Ga", 0.5, 0.5, 0.3807], ["Ga", 0.6667, 0.8333, 0.3807], ["Ga", 0.5, 0.0, 0.3807], ["Ga", 0.6667, 0.3333, 0.3807], ["Ga", 0.8333, 0.6667, 0.3807], ["Ga", 0.8333, 0.1667, 0.3807], ["N", 0.1667, 0.6667, 0.3669], ["N", 0.3333, 1.0, 0.3669], ["N", 0.1667, 0.1667, 0.3669], ["N", 0.3333, 0.5, 0.3669], ["N", 0.5, 0.8333, 0.3669], ["N", 0.5, 0.3333, 0.3669], ["N", 0.6667, 0.6667, 0.3669], ["N", 0.8333, 1.0, 0.3669], ["N", 0.6667, 0.1667, 0.3669], ["N", 0.8333, 0.5, 0.3669], ["N", 0.0, 0.8333, 0.3669], ["N", 1.0, 0.3333, 0.3669], ["H", 0.3333, 1.0, 0.3449], ["H", 0.1667, 0.1667, 0.3449], ["H", 0.3333, 0.5, 0.3449], ["H", 0.5, 0.8333, 0.3449], ["H", 0.6667, 0.6667, 0.3449], ["H", 0.6667, 0.1667, 0.3449], ["H", 0.8333, 0.5, 0.3449], ["H", 0.0, 0.8333, 0.3449], ["H", 1.0, 0.3333, 0.3449], ["Ga", 0.0036, 0.5069, 0.9999], ["Ga", 0.17, 0.8389, 0.996], ["Ga", 0.9983, 0.001, 0.9988], ["Ga", 0.1677, 0.3352, 0.0001], ["Ga", 0.3306, 0.6658, 0.0022], ["Ga", 0.3308, 0.1693, 0.0003], ["Ga", 0.5031, 0.5041, 0.001], ["Ga", 0.667, 0.8313, 0.0008], ["Ga", 0.502, 0.9953, 0.0001], ["Ga", 0.6669, 0.3354, 0.0017], ["Ga", 0.8361, 0.6717, 0.999], ["Ga", 0.8366, 0.1709, 0.9996], ["N", 0.1685, 0.6754, 0.014], ["N", 0.3359, 0.0017, 0.0118], ["N", 0.1628, 0.1666, 0.0137], ["N", 0.3335, 0.4998, 0.0144], ["N", 0.5006, 0.8311, 0.0145], ["N", 0.4995, 0.3336, 0.0146], ["N", 0.6712, 0.6685, 0.0147], ["N", 0.8331, 0.0017, 0.0133], ["N", 0.6661, 0.1663, 0.0137], ["N", 0.8345, 0.5034, 0.0131], ["N", 0.0057, 0.8387, 0.0126], ["N", 0.0021, 0.3385, 0.0136], ["Ga", 0.1666, 0.6687, 0.0558], ["Ga", 0.333, 0.9994, 0.055], ["Ga", 0.1656, 0.1664, 0.0557], ["Ga", 0.3332, 0.4995, 0.0562], ["Ga", 0.5004, 0.8332, 0.0563], ["Ga", 0.4997, 0.3332, 0.0562], ["Ga", 0.6677, 0.6669, 0.0561], ["Ga", 0.8337, 0.0004, 0.0555], ["Ga", 0.6666, 0.1663, 0.0558], ["Ga", 0.8338, 0.5011, 0.0556], ["Ga", 0.0015, 0.8344, 0.055], ["Ga", 0.0003, 0.3342, 0.0556], ["N", 0.0, 0.5, 0.0698], ["N", 0.1667, 0.8333, 0.0698], ["N", 0.0, 0.0, 0.0698], ["N", 0.1667, 0.3333, 0.0698], ["N", 0.3333, 0.6667, 0.0698], ["N", 0.3333, 0.1667, 0.0698], ["N", 0.5, 0.5, 0.0698], ["N", 0.6667, 0.8333, 0.0698], ["N", 0.5, 0.0, 0.0698], ["N", 0.6667, 0.3333, 0.0698], ["N", 0.8333, 0.6667, 0.0698], ["N", 0.8333, 0.1667, 0.0698], ["Ga", 0.0, 0.5, 0.1119], ["Ga", 0.1667, 0.8333, 0.1119], ["Ga", 0.0, 0.0, 0.1119], ["Ga", 0.1667, 0.3333, 0.1119], ["Ga", 0.3333, 0.6667, 0.1119], ["Ga", 0.3333, 0.1667, 0.1119], ["Ga", 0.5, 0.5, 0.1119], ["Ga", 0.6667, 0.8333, 0.1119], ["Ga", 0.5, 0.0, 0.1119], ["Ga", 0.6667, 0.3333, 0.1119], ["Ga", 0.8333, 0.6667, 0.1119], ["Ga", 0.8333, 0.1667, 0.1119], ["N", 0.1667, 0.6667, 0.1257], ["N", 0.3333, 1.0, 0.1257], ["N", 0.1667, 0.1667, 0.1257], ["N", 0.3333, 0.5, 0.1257], ["N", 0.5, 0.8333, 0.1257], ["N", 0.5, 0.3333, 0.1257], ["N", 0.6667, 0.6667, 0.1257], ["N", 0.8333, 1.0, 0.1257], ["N", 0.6667, 0.1667, 0.1257], ["N", 0.8333, 0.5, 0.1257], ["N", 0.0, 0.8333, 0.1257], ["N", 1.0, 0.3333, 0.1257], ["Ga", 0.1667, 0.6667, 0.1679], ["Ga", 0.3333, 1.0, 0.1679], ["Ga", 0.1667, 0.1667, 0.1679], ["Ga", 0.3333, 0.5, 0.1679], ["Ga", 0.5, 0.8333, 0.1679], ["Ga", 0.5, 0.3333, 0.1679], ["Ga", 0.6667, 0.6667, 0.1679], ["Ga", 0.8333, 1.0, 0.1679], ["Ga", 0.6667, 0.1667, 0.1679], ["Ga", 0.8333, 0.5, 0.1679], ["Ga", 0.0, 0.8333, 0.1679], ["Ga", 1.0, 0.3333, 0.1679], ["N", 0.0, 0.5, 0.1817], ["N", 0.1667, 0.8333, 0.1817], ["N", 0.0, 0.0, 0.1817], ["N", 0.1667, 0.3333, 0.1817], ["N", 0.3333, 0.6667, 0.1817], ["N", 0.3333, 0.1667, 0.1817], ["N", 0.5, 0.5, 0.1817], ["N", 0.6667, 0.8333, 0.1817], ["N", 0.5, 0.0, 0.1817], ["N", 0.6667, 0.3333, 0.1817], ["N", 0.8333, 0.6667, 0.1817], ["N", 0.8333, 0.1667, 0.1817], ["Ga", 0.0, 0.5, 0.2238], ["Ga", 0.1667, 0.8333, 0.2238], ["Ga", 0.0, 0.0, 0.2238], ["Ga", 0.1667, 0.3333, 0.2238], ["Ga", 0.3333, 0.6667, 0.2238], ["Ga", 0.3333, 0.1667, 0.2238], ["Ga", 0.5, 0.5, 0.2238], ["Ga", 0.6667, 0.8333, 0.2238], ["Ga", 0.5, 0.0, 0.2238], ["Ga", 0.6667, 0.3333, 0.2238], ["Ga", 0.8333, 0.6667, 0.2238], ["Ga", 0.8333, 0.1667, 0.2238], ["N", 0.1667, 0.6667, 0.2376], ["N", 0.3333, 1.0, 0.2376], ["N", 0.1667, 0.1667, 0.2376], ["N", 0.3333, 0.5, 0.2376], ["N", 0.5, 0.8333, 0.2376], ["N", 0.5, 0.3333, 0.2376], ["N", 0.6667, 0.6667, 0.2376], ["N", 0.8333, 1.0, 0.2376], ["N", 0.6667, 0.1667, 0.2376], ["N", 0.8333, 0.5, 0.2376], ["N", 0.0, 0.8333, 0.2376], ["N", 1.0, 0.3333, 0.2376], ["H", 0.3333, 1.0, 0.2596], ["H", 0.1667, 0.1667, 0.2596], ["H", 0.3333, 0.5, 0.2596], ["H", 0.5, 0.8333, 0.2596], ["H", 0.6667, 0.6667, 0.2596], ["H", 0.6667, 0.1667, 0.2596], ["H", 0.8333, 0.5, 0.2596], ["H", 0.0, 0.8333, 0.2596], ["H", 1.0, 0.3333, 0.2596], ["O", 0.2107, 0.1162, 0.9091], ["Hf", 0.7694, 0.0334, 0.8795], ["Hf", 0.1795, 0.6445, 0.6659], ["O", 0.1319, 0.8141, 0.8967], ["Hf", 0.1863, 0.6075, 0.7309], ["O", 0.0226, 0.516, 0.853], ["O", 0.8262, 0.183, 0.9605], ["O", 0.2788, 0.807, 0.7511], ["O", 0.3153, 0.017, 0.6957], ["O", 0.3324, 0.6177, 0.8555], ["O", 0.5225, 0.9732, 0.9597], ["O", 0.9865, 0.5539, 0.7454], ["O", 0.452, 0.9326, 0.7955], ["O", 0.8857, 0.2257, 0.8569], ["O", 0.0034, 0.9748, 0.645], ["Hf", 0.4475, 0.7587, 0.7736], ["O", 0.1618, 0.813, 0.6448], ["O", 0.9734, 0.8453, 0.6932], ["Hf", 0.29, 0.9884, 0.9138], ["O", 0.5803, 0.9055, 0.8566], ["O", 0.7768, 0.1458, 0.785], ["O", 0.0173, 0.7244, 0.8052], ["O", 0.8362, 0.9197, 0.7649], ["Hf", 0.6565, 0.1565, 0.9413], ["Hf", 0.6004, 0.5295, 0.6786], ["O", 0.4818, 0.4653, 0.6453], ["O", 0.6164, 0.7214, 0.6839], ["Nd", 0.2916, 0.233, 0.8074], ["Hf", 0.0875, 0.1683, 0.929], ["Hf", 0.3807, 0.8392, 0.8663], ["O", 0.3913, 0.8511, 0.9099], ["O", 0.5607, 0.7192, 0.7989], ["Hf", 0.1667, 0.5244, 0.827], ["O", 0.2546, 0.6465, 0.7924], ["O", 0.1682, 0.4955, 0.6939], ["Nd", 0.5342, 0.2693, 0.868], ["O", 0.0322, 0.5443, 0.9612], ["Hf", 0.821, 0.8556, 0.6694], ["O", 0.514, 0.4977, 0.9624], ["Hf", 0.9768, 0.894, 0.7903], ["O", 0.3232, 0.6571, 0.9626], ["Hf", 0.4249, 0.5122, 0.8754], ["O", 0.8632, 0.7048, 0.9598], ["O", 0.8298, 0.9964, 0.8405], ["O", 0.6438, 0.296, 0.6431], ["Hf", 0.7768, 0.0172, 0.7397], ["O", 0.3165, 0.1862, 0.9612], ["Hf", 0.5004, 0.1486, 0.6665], ["O", 0.3584, 0.7748, 0.6972], ["Hf", 0.4165, 0.9588, 0.7235], ["O", 0.879, 0.74, 0.9067], ["O", 0.7826, 0.6659, 0.6492], ["Hf", 0.2166, 0.8248, 0.7963], ["O", 0.6604, 0.8561, 0.9085], ["O", 0.3616, 0.6962, 0.6437], ["O", 0.1569, 0.337, 0.9598], ["O", 0.2013, 0.9958, 0.7982], ["Hf", 0.1659, 0.4976, 0.9353], ["O", 0.1626, 0.2355, 0.7069], ["O", 0.7718, 0.4322, 0.8757], ["O", 0.3846, 0.3298, 0.761], ["Hf", 0.1529, 0.9549, 0.669], ["Hf", 0.01, 0.6958, 0.9323], ["O", 0.3613, 0.5835, 0.9134], ["Hf", 0.2851, 0.3902, 0.7325], ["O", 0.1165, 0.4105, 0.7488], ["O", 0.1552, 0.3386, 0.8274], ["O", 0.9936, 0.2182, 0.6347], ["O", 0.4914, 0.9828, 0.642], ["Hf", 0.5237, 0.85, 0.6689], ["O", 0.8249, 0.9964, 0.6984], ["Nd", 0.9977, 0.2552, 0.6852], ["O", 0.477, 0.1312, 0.7491], ["Hf", 0.4846, 0.3336, 0.9415], ["O", 0.0734, 0.3274, 0.908], ["O", 0.0137, 0.8238, 0.7537], ["O", 0.0316, 0.4997, 0.6429], ["O", 0.379, 0.02, 0.8723], ["Nd", 0.9665, 0.6932, 0.8559], ["Hf", 0.485, 0.7742, 0.9353], ["O", 0.3178, 0.1202, 0.645], ["O", 0.7412, 0.1783, 0.902], ["O", 0.981, 0.3854, 0.8015], ["Hf", 0.8192, 0.8458, 0.9321], ["O", 0.6494, 0.3186, 0.9611], ["Hf", 0.5636, 0.3552, 0.7367], ["O", 0.1743, 0.8545, 0.9541], ["O", 0.2228, 0.7769, 0.8384], ["O", 0.6564, 0.8064, 0.9613], ["O", 0.6098, 0.6491, 0.8631], ["O", 0.3699, 0.6099, 0.7428], ["Hf", 0.5816, 0.1397, 0.7864], ["O", 0.493, 0.1658, 0.919], ["O", 0.0955, 0.6928, 0.6998], ["O", 0.4638, 0.454, 0.7112], ["Hf", 0.9449, 0.1921, 0.8174], ["O", 0.5695, 0.9196, 0.7446], ["O", 0.0436, 0.1031, 0.7989], ["Hf", 0.9073, 0.3599, 0.7617], ["O", 0.5191, 0.2154, 0.8164], ["O", 0.5607, 0.2968, 0.697], ["Hf", 0.6747, 0.7922, 0.8333], ["O", 0.7344, 0.5515, 0.7182], ["O", 0.4844, 0.4057, 0.9027], ["Hf", 0.9394, 0.6899, 0.7235], ["O", 0.6947, 0.8948, 0.6414], ["O", 0.8638, 0.2207, 0.7292], ["O", 0.9796, 0.0045, 0.9581], ["O", 0.399, 0.3583, 0.8489], ["O", 0.5701, 0.0327, 0.6923], ["O", 0.8439, 0.7826, 0.8239], ["Hf", 0.9129, 0.3799, 0.8842], ["O", 0.7091, 0.3428, 0.7633], ["O", 0.9167, 0.0306, 0.9059], ["O", 0.0376, 0.5471, 0.91]]}, "definitions": "The barrier for holes is the channel's valence edge less the insulator's, and that for electrons is the insulator's conduction edge less the channel's. By our own rule, the glass's valence edge passes over one filled level for every 20 anions, which in oxides usually puts it 0.2 to 0.7 eV under the highest, and with nitrogen can put it further. Its conduction edge passes over up to as many empty levels that are spread over fewer than ten atoms.", "run_times": ["r²SCAN and HSE06 on the channel's crystal in our DFT code (4 atoms): 11 s on 16 vCPUs (Intel Xeon).", "melt, quench and vibrations of the glass with PET-MAD, 6 runs (106 atoms): 1,720 to 1,969 s each on 4 vCPUs (AMD EPYC).", "r²SCAN relaxation of the glass in our DFT code, 6 runs (106 atoms): 198 to 349 s each on 16 vCPUs (AMD EPYC, Intel Xeon).", "levels of the glass in our DFT code, once with HSE06 and twice with dielectric-dependent PBE0, 6 runs (106 atoms): 651 to 879 s each on 16 vCPUs (AMD EPYC, Intel Xeon).", "melt and quench of the insulator on the channel with PET-MAD, 10 runs (283 atoms): 747 to 3,498 s each on 16 vCPUs (AMD EPYC, Intel Xeon).", "r²SCAN relaxation of the stack in our DFT code, 10 runs (373 atoms): 627 to 1,147 s each on 16 vCPUs (Intel Xeon)."]}